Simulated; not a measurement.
{"formula": "GdPtSn", "space_group": "P-62m", "property": "magnetic ground state among collinear orders", "method": {"name": "r²SCAN", "program": "dft", "known_error": "On compounds whose moments are Gd's in our tests, it told rightly whether a magnet has a net moment or is an antiferromagnet in 74 of 88, and gave a net moment to 14 of the 68 antiferromagnets. Its competing phases and elements may have used one too. Put on one zero, their energies agreed within 0.13 meV per atom in nine of ten, but about one magnetic run in fifty ended in another state."}, "notes": ["The moments are spins alone, and a site's is that within a sphere whose radius is about 0.4 of its atom's shortest bond.", "The values with spin–orbit coupling rest on a further run, with no atom moved and the spins started along c. All the others leave it out.", "The polarisation is averaged over about 0.1 eV.", "r²SCAN can choose the wrong magnetic order in a metal."], "caution": "Some of these results are doubtful; see the notes after them.", "structure": {"cell": {"a": 7.51, "c": 4.057}, "sites": [["Gd", "3f", 0.4072, 0, 0], ["Pt", "1a", 0, 0, 0], ["Pt", "2d", "1/3", "2/3", 0.5], ["Sn", "3g", 0.7431, 0, 0.5]], "relaxed_in": "r²SCAN", "starting_structure": "a calculated one from the Materials Project"}, "values": {"magnetic_order": "ferromagnetic", "kind_of_order_is_decided_in_this_method": false, "net_moment_μB_per_formula_unit": 7.2, "magnetisation_T": 1.27, "site_moments_μB": {"Gd": 7.07}, "spin_polarisation_at_fermi_level_percent": 6, "with_spin_orbit": {"sizes_of_spin_moments_μB": {"Gd": 7.05}, "net_spin_moment_μB_per_formula_unit": 7.19}, "without_it_on_the_same_k_points": {"sizes_of_spin_moments_μB": {"Gd": 7.08}, "net_spin_moment_μB_per_formula_unit": 7.24}, "list_of_orders": [{"order": "spins opposed in 1/3 of the Gd–Gd pairs at 3.94 Å, none at 4.06 Å and 2/3 at 5.30 Å", "energy_meV_per_magnetic_atom": 0.0}, {"order": "parallel spins", "energy_meV_per_magnetic_atom": 0}, {"order": "spins opposed in 2/3 of the Gd–Gd pairs at 3.94 Å, all at 4.06 Å and none at 5.30 Å", "energy_meV_per_magnetic_atom": 0.4}, {"order": "spins opposed in 2/3 of the Gd–Gd pairs at 3.94 Å, all at 4.06 Å and 2/3 at 5.30 Å", "energy_meV_per_magnetic_atom": 5.5}]}, "ground_state": {"method": "r²SCAN", "program": "dft", "energy_above_hull_meV_per_atom": 0}, "notes_on_the_results": {"notes": ["By their coarse meshes of k-points, the list's energies can be several meV off.", "The magnetic order is undecided, since the lowest states are too close to rank with confidence. One of them has opposed spins and no net moment, and the values are for another.", "This is the lowest state found from eight collinear starts. The list's distances and energies, per Gd, are from rougher runs with fewer k-points, on the structure relaxed from parallel spins. With the full k-points, and relaxed only where that promised a gain, the best other state lies 0.1 meV per Gd higher. The list leaves out further states, from +6.2 up."]}}